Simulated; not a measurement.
{"formula": "Cr(O2)F4", "space_group": "P-1", "property": "relaxed structure and formation energy", "method": {"name": "r²SCAN+rVV10", "program": "dft", "known_error": "On crystals of molecules or chains in our tests, it missed measured formation enthalpies by 0.07 eV per atom and volumes by 3% on average; but in 131 F-rich crystals, r²SCAN+rVV10, mostly without a U, made every volume smaller than the measured one, by 6% on average. Its competing phases and elements may have used any of our builds. Put on one zero, their energies agreed within 0.13 meV per atom in nine of ten, but about one magnetic run in fifty ended in another state."}, "notes": ["The hull is built from a list of measured and predicted phases of these elements, in the same method. Most of those were relaxed by a learned potential and then loosely by DFT, which in a few left the potential's cell as it was.", "In our tests the cohesive energies of 22 transition metals missed by 0.4 eV per atom on average, and a compound carries its elements' errors in proportion.", "A label such as F1 counts that element's sites, in the structure's order.", "Its gap is called direct or indirect in the zone of the magnetic cell, which is twice as large as the crystal's primitive cell and folds its bands.", "Without a U, the gap in r²SCAN+rVV10 of a compound with moments on an open d shell can be several times too narrow.", "r²SCAN+rVV10 can choose the wrong magnetic order, or give one to a crystal that really has none."], "caution": "Some of these results are doubtful; see the notes after them.", "structure": {"cell": {"a": 2.933, "b": 4.375, "c": 7.391, "alpha": 105.82, "beta": 92.81, "gamma": 91.88}, "sites": [["Cr", "1a", 0, 0, 0], ["O", "2i", 0.5069, 0.6381, 0.5035], ["F", "2i", -0.0191, 0.1361, 0.7988], ["F", "2i", 0.4838, 0.7272, 0.8997]], "relaxed_in": "r²SCAN+rVV10", "before_relaxation": {"source": "a calculated one from the Alexandria database", "space_group": "P-1", "cell": {"a": 3.063, "b": 5.134, "c": 6.775, "alpha": 94.24, "beta": 91.5, "gamma": 106.64}, "sites": [["Cr", "1a", 0, 0, 0], ["O", "2i", 0.4153, 0.5802, 0.4656], ["F", "2i", 0.0084, 0.0511, 0.7396], ["F", "2i", 0.3843, 0.7506, 0.9574]]}}, "values": {"formation_energy_eV_per_atom": -1.909, "energy_above_hull_meV_per_atom": 63, "cohesive_energy_eV_per_atom": 3.77, "band_gap_eV": 0.16, "gap_is_direct": false, "least_direct_gap_eV": 0.17, "density_g_per_cm3": 2.92, "volume_Å3_per_atom": 13.01, "magnetic_order": "antiferromagnetic", "kind_of_order_is_decided_in_this_method": true, "net_moment_μB_per_formula_unit": 0.0, "dimensions_of_bonding": 1, "is_polar": false, "nearest_neighbours_Å": {"O–O": 1.19, "Cr–F": 1.75}, "neighbours": {"Cr": "6 F (2 at 1.75, 2 at 1.89 and 2 at 1.93 Å) [CrF₆ octahedron, uneven bonds, angles 79 to 101°]", "O": "1 O at 1.19 Å", "F1": "1 Cr at 1.75 Å", "F2": "2 Cr at 1.89 and 1.93 Å (101° apart)"}, "shortest_distances_of_other_pairs_Å": {"Cr–Cr": 2.93}, "lowest_mixture_of_other_formulas": [{"formula": "CrF4", "space_group": "C2/c", "share_of_atoms": 0.714, "formation_energy_eV_per_atom": -2.734, "structure_is_from": "the Materials Project"}, {"formula": "O2", "space_group": "C2/m", "share_of_atoms": 0.286, "formation_energy_eV_per_atom": -0.068, "structure_is_from": "the Materials Project"}], "energy_above_that_mixture_meV_per_atom": 63}, "notes_on_the_results": {"notes": ["DFT reaches this structure both by itself and after a learned potential has taken the relaxation's first steps. No distortion of lower symmetry was looked for, except any that an order of spins or orbitals brings, so the crystal may be unstable against one.", "The crystal's relaxation moved far from the starting structure.", "Through its 6 F, Cr shares edges with 2 Cr. That count leaves out O.", "The strongest bonds, judged by their lengths, form chains and separate O₂ groups, and the shortest contact between those is F–F at 2.79 Å. That joins two of one kind of part, and not parts of different kinds.", "The formation energy is relative to antiferromagnetic bcc Cr, O₂ molecules and F₂ molecules.", "Another structure of this formula, one from Alexandria in space group P-1 too but with its atoms arranged differently, lies 5 meV per atom below the crystal. That structure has a formation energy of −1.915 eV per atom and 12.7 Å³ per atom, and is listed with 7 atoms in its primitive cell. On its own mesh of k-points, that structure's gap is 0.2 eV in r²SCAN+rVV10 (a full calculation may find another magnetic order, and a gap that differs by about 1 eV)."]}, "run_times": {"relaxation_and_ground_state": ["The learned potential PET-OMat, first guess at the structure, which DFT may not use (7 atoms): 14 s on 4 vCPUs (AMD EPYC).", "r²SCAN+rVV10 single point, 3 runs (7 atoms): from 9 s (324 k-points, light settings) to 18 s (96 k-points, spin-polarised) on 4 vCPUs (AMD EPYC), summing to 42 s.", "r²SCAN+rVV10 single point, 43 runs (spin-polarised): from 8 s (7 atoms, 324 k-points, light settings) to 28 s (28 atoms, 96 k-points, light settings) on 16 vCPUs (AMD EPYC), summing to 10 min.", "r²SCAN+rVV10 relaxation, 18 runs (spin-polarised): from 10 s (7 atoms, 180 k-points, 2 steps) to 97 s (14 atoms, 240 k-points, 21 steps) on 16 vCPUs (AMD EPYC), summing to 14 min.", "r²SCAN+rVV10 single point with band energies, 2 runs (14 atoms, 640 k-points, spin-polarised): 40 s (bands at 77 k-points) and 46 s (bands at 379 k-points) on 16 vCPUs (AMD EPYC).", "Together these used 7.0 vCPU-hours."]}}